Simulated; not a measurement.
{"formula": "PtCrSbO6", "space_group": "P4_2nm", "property": "relaxed structure and formation energy", "method": {"name": "r²SCAN+U (U = 1 eV on Cr)", "program": "dft", "known_error": "On oxides and halides with a U in our tests, it missed measured formation enthalpies by 0.03 eV per atom and volumes by 1% on average. Its competing phases and elements may have used any of our builds. Put on one zero, their energies agreed within 0.13 meV per atom in nine of ten, but about one magnetic run in fifty ended in another state."}, "notes": ["A learned potential took the relaxation's first steps, and DFT finished it. No distortion of lower symmetry was looked for, except any that an order of spins or orbitals brings, so the crystal may be unstable against one.", "The values with spin–orbit coupling rest on a further run, with no atom moved and the spins started along c. All the others leave it out.", "The hull is built from a list of measured and predicted phases of these elements, in the same method. Most of those were relaxed by a learned potential and then loosely by DFT, which in a few left the potential's cell as it was.", "The energies of the metals with a U, and of O₂, F₂ and Cl₂, each have a shift that is fitted to measured formation enthalpies.", "A label such as O1 counts that element's sites, in the structure's order.", "The formation energy is relative to fcc Pt, Cr's fitted energy, rhombohedral Sb and O₂'s fitted energy.", "Our list of phases has no other structure of this formula, so none was compared.", "Its gap is called direct or indirect in the zone of the magnetic cell, which is twice as large as the crystal's primitive cell and folds its bands.", "In our tests on oxides, the gap in r²SCAN with a U missed measured ones by 0.5 eV on average, and was about as often too wide as too narrow.", "r²SCAN+U can choose the wrong magnetic order, or give one to a crystal that really has none."], "structure": {"cell": {"a": 4.579, "c": 9.303}, "sites": [["Pt", "2a", 0, 0, 0], ["Cr", "2a", 0, 0, 0.3335], ["Sb", "2a", 0, 0, 0.6657], ["O", "4c", 0.1924, 0.1924, 0.1694], ["O", "4c", 0.1917, 0.1917, 0.4995], ["O", "4c", 0.194, 0.194, 0.8314]], "relaxed_in": "r²SCAN+U (U = 1 eV on Cr)", "before_relaxation": {"source": "a calculated one from the Alexandria database", "space_group": "P4_2nm", "cell": {"a": 4.643, "c": 9.442}, "sites": [["Pt", "2a", 0, 0, 0], ["Cr", "2a", 0, 0, 0.3333], ["Sb", "2a", 0, 0, 0.6657], ["O", "4c", 0.192, 0.192, 0.1689], ["O", "4c", 0.1917, 0.1917, 0.4996], ["O", "4c", 0.1929, 0.1929, 0.8317]]}}, "values": {"formation_energy_eV_per_atom": -1.572, "energy_above_hull_meV_per_atom": 0, "band_gap_eV": 1.54, "gap_is_direct": false, "least_direct_gap_eV": 1.57, "density_g_per_cm3": 7.91, "volume_Å3_per_atom": 10.84, "magnetic_order": "antiferromagnetic", "kind_of_order_is_decided_in_this_method": true, "net_moment_μB_per_formula_unit": 0.0, "formation_energy_with_spin_orbit_eV_per_atom": -1.58, "band_gap_with_spin_orbit_eV": 1.53, "dimensions_of_bonding": 3, "is_polar": true, "nearest_neighbours_Å": {"Cr–O": 1.97, "Sb–O": 1.98, "Pt–O": 2.0}, "neighbours": {"Pt": "6 O (2 at 2.00 and 4 at 2.01 Å) [PtO₆ octahedron, angles 77 to 103°]", "Cr": "6 O (2 at 1.97 and 4 at 1.98 Å) [CrO₆ octahedron, angles 78 to 102°]", "Sb": "6 O (2 at 1.98 and 4 at 1.99 Å) [SbO₆ octahedron, angles 77 to 102°]", "O1": "1 Cr at 1.97 Å, 1 Sb at 1.99 Å and 1 Pt at 2.01 Å", "O2": "1 Cr at 1.98 Å, 1 Sb at 1.98 Å and 1 Pt at 2.00 Å", "O3": "1 Cr at 1.98 Å, 1 Sb at 1.99 Å and 1 Pt at 2.01 Å"}, "shortest_distances_of_other_pairs_Å": {"Cr–Sb": 3.09, "Pt–Cr": 3.1, "Pt–Sb": 3.11}, "lowest_mixture_of_other_formulas": [{"formula": "CrSbO4", "space_group": "I4_1md", "share_of_atoms": 0.667, "formation_energy_eV_per_atom": -1.996, "structure_is_by_analogy": true}, {"formula": "PtO2", "space_group": "Pnnm", "share_of_atoms": 0.333, "formation_energy_eV_per_atom": -0.724, "structure_is_from": "the Materials Project"}], "energy_above_that_mixture_meV_per_atom": 0}, "notes_on_the_results": {"notes": ["Through its 6 O, Pt shares edges with 1 Cr and 1 Sb, and corners with 4 Cr and 4 Sb. Through its 6 O, Cr shares edges with 1 Pt and 1 Sb, and corners with 4 Pt and 4 Sb. Through its 6 O, Sb shares edges with 1 Pt and 1 Cr, and corners with 4 Pt and 4 Cr.", "The relaxed crystal is itself among the listed phases, one from Alexandria.", "Occupations of the d shells' natural orbitals, out of 1 for each spin, with U = 1 eV on Cr: Cr, majority 0.98, 0.97 × 2, 0.29 × 2 and minority 0.23 × 2, 0.10 × 2, 0.05."]}, "run_times": {"relaxation_and_ground_state": ["The learned potential PET-OMat, first guess at the structure, which DFT may not use (18 atoms): 9 s on 4 vCPUs (AMD EPYC).", "r²SCAN+U single point, 9 runs: from 9 s (18 atoms, 75 k-points, light settings) to 37 s (36 atoms, 32 k-points, spin-polarised, light settings) on 4 vCPUs (AMD EPYC), summing to 3.3 min.", "r²SCAN+U single point, 5 runs (36 atoms, spin-polarised): from 17 s (32 k-points, light settings) to 56 s (100 k-points) on 16 vCPUs (AMD EPYC), summing to 2.4 min.", "r²SCAN+U relaxation (18 atoms, 75 k-points, spin-polarised, 6 steps): 14 s on 16 vCPUs (AMD EPYC).", "r²SCAN+U single point with band energies, 3 runs (36 atoms, spin-polarised): from 22 s (3×3×3 k-mesh, bands at 11 k-points) to 59 s (100 k-points, bands at 40 k-points) on 16 vCPUs (AMD EPYC), summing to 2.0 min.", "r²SCAN+U+SOC single point with band energies (36 atoms, 3×3×3 k-mesh, bands at 11 k-points): 2.9 min on 16 vCPUs (AMD EPYC).", "Together these used 2.2 vCPU-hours."]}}